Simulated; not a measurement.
{"formula": "FeAlF5", "space_group": "Immm", "property": "infrared spectrum", "method": {"name": "r²SCAN+U (U = 2.5 eV on Fe), from the harmonic vibrations at Γ and the Born charges, with those charges from Berry phases, and with the electronic permittivity in HSE06", "program": "dft", "known_error": "In our tests of r²SCAN on 200 measured infrared and Raman lines of 41 crystals, half of the frequencies were within 1.6% and nine in ten within 7%, soft ones worst, but no intensity was compared with a measurement; none of those tests was on a magnet."}, "notes": ["In our tests HSE06's electronic permittivity was 5% below the measured one in MnO, and 7 to 25% below PBEsol+U's in four oxides.", "By symmetry, the optical modes are 2Ag + B1g + B2g + 2B3g, seen in Raman spectra alone; and 4B1u + 4B2u + 4B3u, seen in infrared spectra alone.", "The magnetic order has less symmetry than the atoms, and the modes are averaged over its domains, so any splitting that it causes is left out.", "The lines are at their harmonic, transverse frequencies. Stability away from Γ wasn't calculated. Intensities are areas, averaged over directions and for a mole of the formula as it's written. A relative one has the largest as 100, and is null where symmetry forbids the line. Brackets give the direction of the field that is absorbed. Only the main shares of the kinetic energy are given. A line with no motion named may still stretch bonds.", "The remaining notes are on the crystal's structure and ground state.", "In our tests on five chlorides and bromides, the gap in r²SCAN with a U was up to 1.5 eV too narrow. We have tested no fluoride, whose gap may be several eV too narrow.", "r²SCAN+U can choose the wrong magnetic order, or give one to a crystal that really has none."], "caution": "Some of these results are doubtful; see the notes after them.", "values": {"infrared_active_lines": 12, "strongest_line_cm-1": 628, "its_intensity_km_per_mol": 635, "total_intensity_km_per_mol": 2283, "highest_polar_longitudinal_frequency_cm-1": 787, "lines": [{"frequency_cm-1": 26, "symmetry": "B3g", "relative_intensity": null, "raman_active": true, "kinetic_energy": "F 100%"}, {"frequency_cm-1": 136, "symmetry": "B3u (∥ a)", "relative_intensity": 13, "raman_active": false, "kinetic_energy": "Fe 57%, F 36%"}, {"frequency_cm-1": 175, "symmetry": "B2u (∥ b)", "relative_intensity": 30, "raman_active": false, "kinetic_energy": "Fe 58%, F 42%"}, {"frequency_cm-1": 202, "symmetry": "B2u (∥ b)", "relative_intensity": 0, "raman_active": false, "kinetic_energy": "F 97%"}, {"frequency_cm-1": 212, "symmetry": "B2g", "relative_intensity": null, "raman_active": true, "kinetic_energy": "F 100%"}, {"frequency_cm-1": 235, "symmetry": "B1u (∥ c)", "relative_intensity": 0, "raman_active": false, "kinetic_energy": "F 99%"}, {"frequency_cm-1": 263, "symmetry": "B3u (∥ a)", "relative_intensity": 0, "raman_active": false, "kinetic_energy": "F 75%, Al 16%"}, {"frequency_cm-1": 269, "symmetry": "B1u (∥ c)", "relative_intensity": 31, "raman_active": false, "kinetic_energy": "F 57%, Fe 42%"}, {"frequency_cm-1": 279, "symmetry": "B1g", "relative_intensity": null, "raman_active": true, "kinetic_energy": "F 100%"}, {"frequency_cm-1": 310, "symmetry": "B3g", "relative_intensity": null, "raman_active": true, "kinetic_energy": "F 100%"}, {"frequency_cm-1": 347, "symmetry": "B3u (∥ a)", "relative_intensity": 55, "raman_active": false, "kinetic_energy": "F 62%, Al 35%"}, {"frequency_cm-1": 392, "symmetry": "B2u (∥ b)", "relative_intensity": 4, "raman_active": false, "kinetic_energy": "F 64%, Al 27%"}, {"frequency_cm-1": 436, "symmetry": "Ag", "relative_intensity": null, "raman_active": true, "kinetic_energy": "F 100%", "motion": "stretches Al–F"}, {"frequency_cm-1": 462, "symmetry": "B1u (∥ c)", "relative_intensity": 5, "raman_active": false, "kinetic_energy": "Al 55%, Fe 24%, F 21%"}, {"frequency_cm-1": 553, "symmetry": "B2u (∥ b)", "relative_intensity": 74, "raman_active": false, "kinetic_energy": "Al 56%, F 43%", "motion": "stretches Al–F"}, {"frequency_cm-1": 612, "symmetry": "Ag", "relative_intensity": null, "raman_active": true, "kinetic_energy": "F 100%", "motion": "stretches Al–F"}, {"frequency_cm-1": 628, "symmetry": "B1u (∥ c)", "relative_intensity": 100, "raman_active": false, "kinetic_energy": "F 69%, Al 28%", "motion": "stretches Al–F"}, {"frequency_cm-1": 708, "symmetry": "B3u (∥ a)", "relative_intensity": 47, "raman_active": false, "kinetic_energy": "F 73%, Al 27%", "motion": "stretches Al–F"}]}, "structure": {"cell": {"a": 3.564, "b": 6.205, "c": 7.476}, "sites": [["Fe", "2a", 0, 0, 0], ["Al", "2c", 0.5, 0.5, 0], ["F", "2d", 0.5, 0, 0.5], ["F", "4h", 0, 0.2926, 0.5], ["F", "4i", 0, 0, 0.2605]], "relaxed_in": "r²SCAN+U (U = 2.5 eV on Fe)", "starting_structure": "a measured one from the Crystallography Open Database"}, "ground_state": {"method": "r²SCAN+U", "program": "dft", "energy_above_hull_meV_per_atom": 16, "magnetic_order": "antiferromagnetic"}, "notes_on_the_results": {"notes": ["The Born charges, as means over directions and each element's atoms, are 2.26 for Fe, 3.06 for Al and −1.06 for F.", "The lowest vibration at Γ, at 26 cm⁻¹, is too near zero to tell whether the crystal would distort."]}, "run_times": {"this_property": ["r²SCAN+U finite-difference Γ-point phonons with their ground state (14 atoms, 63 k-points, spin-polarised): 6.4 min on 16 vCPUs (AMD EPYC).", "r²SCAN+U single point with Berry-phase polarisation, 8 runs (14 atoms, 100 k-points, spin-polarised): 40 to 80 s each on 4 vCPUs (AMD EPYC), summing to 9.4 min.", "r²SCAN+U single point with Berry-phase polarisation, 7 runs (14 atoms, 100 k-points, spin-polarised): 26 to 43 s each on 16 vCPUs (AMD EPYC), summing to 3.8 min.", "HSE06 single point (14 atoms, 16 k-points, spin-polarised): 49 s on 16 vCPUs (AMD EPYC).", "HSE06 DFPT permittivity and Born charges with their ground state (14 atoms, 16 k-points, spin-polarised): 5.3 min on 16 vCPUs (AMD EPYC).", "Together these used 5.0 vCPU-hours."]}}